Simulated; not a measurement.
{"formula": "Er3Si3O10F", "space_group": "P2_1/c", "property": "effective masses", "method": {"name": "r²SCAN without spin–orbit coupling or phonons, as the bare bands' conductivity masses, averaged over each edge's carriers at 300 K", "program": "Our DFT code and BoltzTraP2 26.3.1"}, "notes": ["A carrier's mass is the harmonic mean over directions.", "The distance to the next band is the least at one k-point, among the states within 0.1 eV of the edge.", "Real 4f levels, which are left out, can lie within the gap, and then take the place of a band edge.", "Values are capped at 50 mₑ. A heavier mass is only rough, and the interpolation's noise can make it far too light.", "Coordinates of k are in the reciprocal axes of the conventional cell.", "The remaining notes are on the crystal's structure and ground state.", "Er is calculated as trivalent, with its 4f electrons held in the core, so their moment and levels are left out. Its PAW file is pslibrary's, regenerated with an added f projector that was set by agreement with VASP.", "The gap in r²SCAN is usually too narrow, but the 4f levels that are left out, above all Pr's and Tb's, can really lie inside a wide gap, and make the real one narrower still."], "caution": "Some of these results are doubtful; see the notes after them.", "structure": {"cell": {"a": 7.269, "b": 11.048, "c": 11.818, "beta": 120.27}, "sites": [["Er", "4e", 0.0966, 0.2275, 0.1891], ["Er", "4e", 0.2444, 0.0317, 0.9816], ["Er", "4e", 0.3056, 0.0985, 0.504], ["Si", "4e", 0.2135, 0.5358, 0.208], ["Si", "4e", 0.2152, 0.5873, 0.741], ["Si", "4e", 0.3773, 0.7438, 0.1092], ["O", "4e", 0.0043, 0.6041, 0.1914], ["O", "4e", 0.0151, 0.1444, 0.8034], ["O", "4e", 0.1499, 0.0244, 0.1369], ["O", "4e", 0.154, 0.0918, 0.6287], ["O", "4e", 0.2128, 0.6801, 0.4813], ["O", "4e", 0.3028, 0.6062, 0.1209], ["O", "4e", 0.3508, 0.5507, 0.8932], ["O", "4e", 0.3865, 0.6795, 0.7316], ["O", "4e", 0.395, 0.2259, 0.3809], ["O", "4e", 0.3974, 0.5206, 0.3621], ["F", "4e", 0.2571, 0.2142, 0.0604]], "relaxed_in": "r²SCAN", "starting_structure": "a measured one from the Crystallography Open Database"}, "values": {"electron_mass_mₑ": 0.49, "electron_masses_by_direction_mₑ": {"at 14° from [101]": 0.47, "along b": 0.48, "at 16° from [10−1]": 0.53}, "electron_density_of_states_mass_mₑ": 0.49, "effective_density_of_conduction_states_at_300_K_per_cm3": 8.5e+18, "conduction_bottom_at": "Γ", "distance_to_the_next_conduction_band_eV": 0.55, "hole_mass_mₑ": 7.1, "hole_masses_by_direction_mₑ": {"along b": 2.8, "at 13° from [10−1]": 21, "at 18° from [101]": "over 50"}, "hole_density_of_states_mass_mₑ": 11, "effective_density_of_valence_states_at_300_K_per_cm3": 9e+20, "valence_top_at": "zone-boundary point k = (0.5, 0, 0)", "distance_to_the_next_valence_band_eV": 0.0}, "ground_state": {"method": "r²SCAN", "program": "our DFT code", "energy_above_hull_meV_per_atom": 0, "magnetic_order_without_4f_moments": "none"}, "notes_on_the_results": {"notes": ["Holes, whose edge lies at the zone-boundary point k = (0.5, 0, 0): 2.77 mₑ along b, 21.2 at 13° from [10−1] and 64 at 18° from [101], with a harmonic mean of 7.07. Their density-of-states mass, with all bands and valleys, is 10.9 mₑ. At the edge's own wavevector, the next band lies 0.03 eV lower. Among the states within 0.1 eV of the edge, that vertical distance falls to zero.", "A check of the slopes at some points suggests that the interpolation makes the holes about 9% too heavy."], "on_the_method": {"known_error": "We have no test on bands as narrow as its holes', whose masses depend strongly on the functional, and whose real carriers often hop as small polarons."}}, "run_times": {"this_property": ["Our DFT code, r²SCAN single point with band energies, 6 runs (68 atoms, 12 k-points): from 15 s (bands at 1 k-point) to 3.1 min (bands at 320 k-points) on 16 vCPUs (AMD EPYC), summing to 11 min.", "BoltzTraP2, band interpolation and Boltzmann transport (68 atoms, 13 bands, 426 irreducible k-points): 4 s on 4 vCPUs (AMD EPYC).", "Together these used 2.9 vCPU-hours."]}}